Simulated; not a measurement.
{"material": "amorphous SiO₂/largely crystalline HfO₂ with an oxide layer of 75% Ta and 25% Li", "family": "dipole layers between amorphous silica and largely crystalline hafnia", "design": {"dopant": "Li", "codopant": "Ta", "share": 75}, "added_cations_1e14_per_cm2": {"Li": 1.81, "Ta": 5.44}, "method": "Learned potentials made this structure. NEP89 quenched the two films, and PET-MAD relaxed them, and then, with every mass set to 25 u, melted the middle of the stack at 5000 K, held it at 3200 K for 4.5 ps, cooled it to 1400 K in 9 ps and then to 100 K, and relaxed it. r²SCAN at 500 eV (PAW, Γ point, dipole correction) then relaxed it for up to 12 steps, towards 0.12 eV/Å. Atoms tagged 0 stayed where the potentials put them, and those tagged 2 moved as one body. The undoped stacks' and crystalline oxides' values were calculated beforehand in the DFT code, with the same PAW files. A threshold shift is the vacuum step of a blank, which is the same stack with a layer of HfO₂, less this stack's.", "check_against_measurements": "This method missed its check: for six elements, differences between mean shifts were 0.32 V off, where 0.25 was allowed and predicting no change gives 0.44. That supports a large change's direction, and not its size. The other quantities are unchecked. No measured shift was compared for Li.", "limits": "There is no silicon channel, gate metal or fixed charge, and the layer was put at the interface by hand. The potentials have no explicit long-range electrostatics. PET-MAD's energies favour large dipoles more than r²SCAN's do, so it probably exaggerates differences between layers. The slab's free faces can set its gap. The melt's height is fixed by an assumed volume for each oxide, which the added thickness mostly repeats.", "note": "This is one small glass. Its step scatters from glass to glass by 0.6 to 1.2 V, depending on the layer, so only the mean of many is a prediction. A state's shares are as the DFT code divides it among the atoms, and another division would give other shares.", "zero_of_the_shifts": "The blank only adds HfO₂ to HfO₂, which should shift nothing, yet its vacuum step lies 0.26 ± 0.05 V from that of the stack with no layer, for an unknown cause. So the zero of these shifts is unsure by about that much, and those from the blank were mostly more negative than the measured ones.", "threshold_shift_of_all_cells_V": {"mean": -0.517, "standard_error": 0.08, "cells": 126, "mean_from_the_stack_with_no_layer": -0.257}, "r2SCAN": {"vacuum_step_hafnia_less_silica_eV": -1.666, "slab_gap_eV": 3.866, "highest_filled_state_shares": {"O": 0.95, "Si": 0.02, "Hf": 0.02, "Ta": 0.01, "Li": 0.0}, "lowest_empty_state_shares": {"O": 0.36, "Si": 0.01, "Hf": 0.16, "Ta": 0.47, "Li": 0.0}, "threshold_shift_V": 0.521, "largest_force_left_eV_per_angstrom": 0.96, "dopants": {"Li": {"effective_coordination_number": 3.62, "oxygen_bond_angstrom": 2.073, "share_of_its_oxygens_on_Si": 0.44, "share_of_its_oxygens_on_Hf": 0.22}, "Ta": {"effective_coordination_number": 5.25, "oxygen_bond_angstrom": 1.959, "share_of_its_oxygens_on_Si": 0.32, "share_of_its_oxygens_on_Hf": 0.57}}, "Si_O_Si_bridges": 43, "oxygens_on_one_Si": 10, "O_O_bonds": 0}, "structure_from_the_learned_potentials": {"cell_angstrom": [10.5, 10.5, 29.0], "elements": "O O O O O O O O O Si O O Si Si O Si Si Si O O O O O O O Si O O O O O Si O O O O O O O O O O Si Si Si O Si O O O Si O O O Si Si O O Si Si Si O Si O Si Si O O Si O Si Si O Hf O O Hf Hf Hf O O Hf Hf O O O O Hf O O O O Hf Hf Hf Hf Hf O O O O Hf Hf O O O Hf O Hf O O O Hf Hf O O Hf O O Hf O Hf O O O Hf Hf O O O O O O Hf O O O O O O O O O O O O Ta O Li Ta O Ta O O O Ta Li O O O O O O Ta O O O Ta", "tags": "011011101101010001010010001001110010000111001101111111010001000001001111211122121221111211221111112221122222122211212222221212211111221222121111111111111111111111111111", "positions_angstrom": [[2.528, 2.356, 7.711], [2.368, 7.589, 11.079], [8.775, 10.323, 10.503], [9.384, 2.866, 5.438], [3.298, 3.232, 13.657], [0.812, 4.105, 13.13], [8.39, 2.975, 13.059], [5.701, 1.542, 8.096], [4.074, 1.883, 10.183], [2.286, 8.406, 9.657], [9.777, 0.232, 5.708], [9.406, 7.814, 10.301], [1.121, 2.605, 8.485], [7.194, 0.143, 10.838], [4.651, 5.591, 5.168], [5.046, 5.304, 8.323], [5.757, 1.38, 6.483], [9.79, 9.3, 9.711], [10.267, 6.33, 7.524], [6.675, 1.624, 10.329], [6.161, 8.542, 7.826], [0.676, 4.146, 8.328], [6.783, 7.684, 13.705], [8.3, 8.687, 6.156], [2.06, 7.514, 8.309], [2.782, 2.344, 6.092], [1.577, 1.577, 14.805], [6.246, 7.569, 5.383], [6.214, 5.723, 7.291], [6.249, 9.365, 10.289], [0.952, 9.371, 9.836], [8.818, 6.404, 10.888], [2.756, 3.814, 5.404], [6.211, 10.37, 6.009], [6.088, 1.904, 17.497], [10.495, 1.789, 7.644], [9.468, 9.701, 8.162], [2.093, 6.323, 5.999], [4.251, 1.66, 5.87], [3.8, 9.029, 9.409], [1.347, 1.975, 9.942], [7.216, 6.597, 11.204], [6.706, 8.83, 6.329], [8.045, 3.649, 6.025], [3.215, 7.225, 12.404], [2.622, 3.773, 11.227], [3.29, 5.213, 5.987], [8.763, 0.846, 14.538], [7.202, 0.464, 12.464], [4.994, 6.72, 9.253], [2.825, 1.625, 13.787], [5.466, 3.963, 9.218], [4.796, 7.355, 12.044], [6.67, 10.047, 16.0], [1.117, 7.121, 7.038], [2.654, 2.175, 10.886], [1.428, 1.684, 5.444], [7.371, 4.934, 5.196], [9.78, 4.975, 8.29], [2.373, 4.229, 12.754], [6.162, 5.963, 5.685], [6.855, 2.518, 6.048], [9.676, 9.382, 6.592], [8.59, 4.231, 7.464], [10.389, 1.69, 6.012], [5.324, 8.386, 9.23], [3.717, 4.89, 7.517], [0.492, 8.458, 6.346], [6.246, 6.726, 12.499], [9.125, 5.315, 9.72], [5.467, 2.327, 9.471], [7.644, 1.578, 13.581], [3.576, 9.092, 23.832], [0.41, 2.122, 16.322], [8.964, 2.293, 17.608], [0.053, 5.597, 20.198], [1.827, 2.691, 23.401], [1.828, 7.94, 23.399], [9.511, 6.61, 16.372], [7.079, 6.651, 23.768], [5.117, 4.821, 18.21], [3.576, 5.276, 22.301], [5.327, 7.94, 23.4], [10.354, 0.151, 16.632], [10.183, 10.431, 20.024], [2.168, 5.333, 18.14], [4.756, 7.792, 18.463], [0.081, 0.027, 22.3], [7.214, 7.685, 19.434], [2.879, 8.014, 13.797], [0.075, 3.842, 23.825], [5.326, 9.407, 22.012], [2.005, 1.794, 19.572], [5.543, 1.452, 19.61], [5.396, 6.278, 19.622], [0.156, 9.474, 18.414], [7.376, 3.548, 17.619], [7.199, 2.86, 19.525], [0.078, 6.652, 23.768], [3.579, 1.402, 23.774], [1.828, 4.156, 22.01], [6.606, 8.806, 17.938], [3.441, 9.483, 18.364], [8.83, 9.411, 22.008], [1.83, 1.429, 21.82], [8.831, 6.682, 21.814], [8.827, 2.689, 23.394], [0.078, 9.094, 23.825], [8.898, 1.643, 19.703], [7.074, 3.84, 23.821], [5.324, 1.428, 21.814], [7.078, 1.401, 23.765], [8.747, 6.329, 19.592], [1.773, 6.471, 19.673], [5.327, 6.679, 21.816], [6.418, 2.007, 14.544], [5.326, 2.69, 23.395], [8.827, 4.159, 22.006], [8.833, 1.431, 21.812], [0.077, 5.276, 22.299], [1.83, 6.678, 21.816], [7.078, 0.024, 22.299], [2.583, 8.194, 16.803], [3.577, 3.843, 23.827], [9.983, 7.484, 18.244], [7.076, 5.276, 22.299], [3.577, 0.025, 22.305], [7.103, 5.32, 20.202], [3.534, 0.31, 20.135], [4.007, 10.41, 16.666], [2.89, 5.728, 12.951], [1.795, 8.41, 19.273], [1.83, 9.404, 22.008], [8.829, 7.942, 23.396], [9.985, 3.581, 15.336], [3.577, 6.651, 23.771], [0.078, 1.401, 23.771], [5.325, 4.157, 22.005], [3.568, 5.736, 20.261], [7.078, 9.092, 23.825], [3.765, 2.762, 19.167], [0.169, 2.518, 19.879], [5.395, 10.181, 18.679], [7.321, 7.292, 16.604], [3.28, 5.174, 15.902], [0.828, 6.456, 15.561], [6.454, 6.267, 15.205], [4.113, 2.737, 16.174], [5.218, 3.73, 14.385], [3.445, 4.067, 17.503], [1.766, 0.269, 18.272], [2.684, 6.958, 15.49], [8.648, 5.244, 17.835], [8.575, 5.7, 14.79], [4.116, 0.765, 14.212], [5.126, 1.166, 15.905], [5.114, 8.764, 14.295], [2.429, 1.282, 12.222], [1.756, 2.836, 17.572], [9.33, 8.423, 15.405], [6.479, 4.542, 15.978], [6.027, 5.363, 13.39], [8.479, 9.698, 17.863], [9.503, 4.385, 13.669], [9.414, 5.742, 12.243], [4.81, 7.132, 15.433], [7.208, 0.415, 20.222], [8.64, 10.022, 15.907]]}, "structure_after_r2SCAN": {"cell_angstrom": [10.5, 10.5, 29.0], "elements": "O O O O O O O O O Si O O Si Si O Si Si Si O O O O O O O Si O O O O O Si O O O O O O O O O O Si Si Si O Si O O O Si O O O Si Si O O Si Si Si O Si O Si Si O O Si O Si Si O Hf O O Hf Hf Hf O O Hf Hf O O O O Hf O O O O Hf Hf Hf Hf Hf O O O O Hf Hf O O O Hf O Hf O O O Hf Hf O O Hf O O Hf O Hf O O O Hf Hf O O O O O O Hf O O O O O O O O O O O O Ta O Li Ta O Ta O O O Ta Li O O O O O O Ta O O O Ta", "tags": "011011101101010001010010001001110010000111001101111111010001000001001111211122121221111211221111112221122222122211212222221212211111221222121111111111111111111111111111", "positions_angstrom": [[2.528, 2.356, 7.711], [2.447, 7.801, 11.103], [8.825, 10.364, 10.458], [9.384, 2.866, 5.438], [3.482, 3.382, 13.431], [0.94, 4.093, 12.881], [8.55, 3.023, 12.864], [5.701, 1.542, 8.096], [4.1, 1.805, 10.121], [2.322, 8.471, 9.614], [9.777, 0.232, 5.708], [9.508, 7.855, 10.242], [1.121, 2.605, 8.485], [7.238, 0.166, 10.762], [4.651, 5.591, 5.168], [5.046, 5.304, 8.323], [5.757, 1.38, 6.483], [9.85, 9.351, 9.689], [10.267, 6.33, 7.524], [6.718, 1.663, 10.296], [6.161, 8.542, 7.826], [0.676, 4.146, 8.328], [6.901, 7.821, 13.659], [8.3, 8.687, 6.156], [2.06, 7.514, 8.309], [2.782, 2.344, 6.092], [1.871, 1.836, 14.789], [6.246, 7.569, 5.383], [6.214, 5.723, 7.291], [6.282, 9.394, 10.249], [1.004, 9.456, 9.764], [8.895, 6.471, 10.825], [2.756, 3.814, 5.404], [6.211, 10.37, 6.009], [6.421, 2.122, 17.229], [10.495, 1.789, 7.644], [9.468, 9.701, 8.162], [2.093, 6.323, 5.999], [4.251, 1.66, 5.87], [3.83, 9.074, 9.32], [1.333, 1.953, 9.934], [7.316, 6.699, 11.182], [6.706, 8.83, 6.329], [8.045, 3.649, 6.025], [3.338, 7.317, 12.366], [2.726, 3.79, 11.008], [3.29, 5.213, 5.987], [9.136, 0.851, 14.183], [7.294, 0.474, 12.378], [4.993, 6.728, 9.245], [3.049, 1.806, 13.696], [5.464, 3.965, 9.217], [4.912, 7.466, 11.955], [7.204, 10.219, 15.934], [1.117, 7.121, 7.038], [2.692, 2.168, 10.806], [1.428, 1.684, 5.444], [7.371, 4.934, 5.196], [9.78, 4.975, 8.29], [2.494, 4.304, 12.518], [6.162, 5.963, 5.685], [6.855, 2.518, 6.048], [9.676, 9.382, 6.592], [8.59, 4.231, 7.464], [10.389, 1.69, 6.012], [5.337, 8.396, 9.218], [3.717, 4.89, 7.517], [0.492, 8.458, 6.346], [6.342, 6.852, 12.472], [9.103, 5.34, 9.688], [5.482, 2.331, 9.457], [7.909, 1.589, 13.387], [3.995, 8.95, 23.417], [0.668, 2.388, 16.261], [9.206, 2.339, 17.285], [0.517, 5.524, 19.78], [2.246, 2.549, 22.986], [2.246, 7.798, 22.984], [9.849, 6.653, 16.069], [7.498, 6.509, 23.353], [5.51, 4.811, 17.948], [3.995, 5.134, 21.886], [5.746, 7.797, 22.985], [10.78, 0.373, 16.387], [10.793, 10.292, 19.671], [2.811, 5.863, 17.522], [5.216, 7.963, 18.346], [0.499, -0.116, 21.886], [7.638, 7.635, 19.23], [3.145, 7.978, 13.832], [0.494, 3.7, 23.41], [5.744, 9.264, 21.597], [2.386, 1.723, 19.285], [5.836, 1.522, 19.257], [5.819, 6.317, 19.28], [0.748, 9.454, 17.972], [7.666, 3.734, 17.538], [7.592, 2.622, 19.341], [0.497, 6.51, 23.353], [3.997, 1.26, 23.359], [2.246, 4.013, 21.595], [7.134, 9.08, 17.962], [3.881, 9.494, 17.928], [9.248, 9.268, 21.593], [2.248, 1.287, 21.405], [9.249, 6.539, 21.398], [9.246, 2.547, 22.979], [0.497, 8.952, 23.41], [9.252, 1.37, 19.192], [7.493, 3.698, 23.406], [5.742, 1.285, 21.399], [7.497, 1.258, 23.35], [9.204, 6.338, 19.233], [2.18, 6.543, 19.288], [5.746, 6.536, 21.401], [6.778, 1.948, 14.473], [5.744, 2.548, 22.98], [9.245, 4.017, 21.591], [9.251, 1.288, 21.397], [0.495, 5.133, 21.884], [2.248, 6.536, 21.401], [7.496, -0.118, 21.884], [2.564, 8.32, 16.617], [3.996, 3.701, 23.412], [10.46, 7.495, 17.973], [7.495, 5.134, 21.884], [3.996, -0.117, 21.89], [7.545, 5.179, 19.67], [3.959, 0.213, 19.768], [4.485, 10.045, 16.02], [2.961, 5.797, 12.696], [2.31, 8.463, 19.051], [2.249, 9.262, 21.593], [9.247, 7.8, 22.981], [10.203, 3.739, 15.166], [3.996, 6.509, 23.356], [0.496, 1.259, 23.356], [5.743, 4.015, 21.59], [3.938, 5.663, 19.826], [7.496, 8.95, 23.41], [4.144, 2.743, 18.916], [0.494, 2.312, 19.349], [5.718, 10.458, 18.057], [7.7, 7.453, 16.504], [3.684, 4.983, 15.474], [1.131, 6.343, 15.271], [6.705, 6.444, 15.153], [4.366, 2.648, 16.082], [5.174, 4.02, 14.264], [3.818, 4.108, 17.194], [2.299, 0.377, 17.832], [2.937, 6.832, 15.556], [9.11, 5.274, 17.5], [8.798, 5.842, 14.559], [4.408, 1.016, 14.027], [5.541, 1.124, 15.744], [4.838, 8.926, 14.418], [2.506, 1.362, 12.198], [2.068, 3.214, 17.463], [9.819, 8.549, 15.296], [6.864, 4.684, 15.843], [6.145, 5.502, 13.361], [9.047, 9.925, 17.726], [9.677, 4.435, 13.474], [9.592, 5.836, 12.119], [5.006, 7.143, 15.575], [7.516, 0.056, 19.732], [9.118, 10.182, 15.672]]}, "run_times": ["melt and quench of 2 cells with the learned potential PET-MAD, 64 runs (168 atoms): 2,199 to 11,601 s each on 4 vCPUs (AMD EPYC, Intel Xeon).", "r²SCAN relaxation, 127 runs (168 atoms): 124 to 690 s each on 16 vCPUs (AMD EPYC, Intel Xeon).", "HSE06 single point, 4 runs (168 atoms): 436 to 1,161 s each on 16 vCPUs (AMD EPYC, Intel Xeon)."]}